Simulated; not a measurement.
{"formula": "C14H8N2O8", "space_group": "P-1", "property": "orbital make-up of the electronic states", "method": {"name": "r²SCAN+rVV10, with Löwdin's projections of the states", "program": "our DFT code", "known_error": "In our tests on 61 crystals, our DFT code and VASP agreed within 0.05 eV on a centre and 1 point on a share nine times in ten, but another choice of orbitals often changes a share by 10 to 60% of itself, and typically moves a centre by 0.1 eV, or by 0.3 for an early metal's d and 0.7 for a metal's p."}, "notes": ["Our DFT code projects the states on free atoms' orbitals, made orthogonal by Löwdin's method, and our own script averages over energy, so counts and shares are approximate.", "A shell's centre is the mean energy of the middle 80% of its filled states, over all its element's atoms, and its marks are the means around their 10% and 90% points. Its count includes its share of the bonds, so a formally empty shell has one too.", "Energies are from the valence-band top, and states are counted down to −12 eV. A shell may have gaps between its marks, so its centre is a mean and needn't be a level. Weight in a distant band can pull a mark far out, and the centre too.", "The shares of the highest filled and the lowest empty state are means over any states that are degenerate with them. Those within 0.3 eV can differ, since a flatter band nearby can outweigh that state.", "The rest of the states lies in shells that aren't named, such as most elements' outer s, or in no orbital, as between the atoms.", "The remaining notes are on the crystal's structure and ground state.", "In a crystal of molecules, the gap in r²SCAN+rVV10 was typically 35 to 45% narrower than by G₀W₀ in our tests."], "caution": "Some of these results are doubtful; see the notes after them.", "structure": {"cell": {"a": 5.089, "b": 5.082, "c": 12.203, "alpha": 90.08, "beta": 98.58, "gamma": 96.98}, "sites": [["C", "2i", 0.0185, 0.1015, 0.3982], ["C", "2i", 0.0792, 0.1665, 0.2853], ["C", "2i", 0.1523, 0.7882, 0.5414], ["C", "2i", 0.1649, 0.8974, 0.4378], ["C", "2i", 0.1913, 0.7929, 0.0816], ["C", "2i", 0.3231, 0.8287, 0.3511], ["C", "2i", 0.3698, 0.9912, 0.1612], ["H", "2i", 0.2112, 0.5232, 0.9734], ["H", "2i", 0.2676, 0.6309, 0.5727], ["H", "2i", 0.375, 0.1868, 0.1241], ["H", "2i", 0.4279, 0.0636, 0.8248], ["O", "2i", 0.0125, 0.6751, 0.7787], ["O", "2i", 0.0515, 0.2453, 0.9207], ["O", "2i", 0.3271, 0.6717, 0.0188], ["O", "2i", 0.4724, 0.6599, 0.3519], ["N", "2i", 0.2684, 1.0024, 0.2649]], "relaxed_in": "r²SCAN+rVV10", "starting_structure": "a measured one from the Crystallography Open Database"}, "values": {"filled_shells": {"C 2p": {"electrons_per_atom": 2.4, "centre_eV": -5.12, "lower_mark_eV": -9.4, "upper_mark_eV": -1.3}, "H 1s": {"electrons_per_atom": 0.6, "centre_eV": -5.5, "lower_mark_eV": -9.4, "upper_mark_eV": -2.7}, "O 2p": {"electrons_per_atom": 4.6, "centre_eV": -3.12, "lower_mark_eV": -7.1, "upper_mark_eV": -0.4}, "N 2p": {"electrons_per_atom": 3.5, "centre_eV": -5.19, "lower_mark_eV": -10.5, "upper_mark_eV": -0.3}}, "shares_within_0.3_eV_of_the_valence_band_top_percent": {"O 2p": 64, "C 2p": 17, "N 2p": 14, "H 1s": 2, "the rest": 3}, "shares_within_0.3_eV_of_the_conduction_band_bottom_percent": {"C 2p": 68, "O 2p": 30, "the rest": 2}, "shares_of_the_highest_filled_state_percent": {"O 2p": 40, "C 2p": 33, "N 2p": 22, "H 1s": 2, "the rest": 3}, "shares_of_the_lowest_empty_state_percent": {"C 2p": 67, "O 2p": 31, "the rest": 2}}, "ground_state": {"method": "r²SCAN+rVV10", "program": "our DFT code", "energy_above_hull_meV_per_atom": 184, "magnetic_order": "none"}, "notes_on_the_results": {"notes": ["What a shell has below the lowest energy that is counted, as in the 2s bands of N, O and F, is left out, so its count can be short. That limit may run through a band here, so the marks and centres of N 2p may depend on it.", "The remaining notes are on the crystal's structure and ground state.", "Its volume ends 6% smaller than in the measured structure from which it began. The calculation leaves out thermal and zero-point expansion."]}, "run_times": {"this_property": ["Our DFT code, r²SCAN+rVV10 single point with density of states (32 atoms, 75 k-points, 605-point k-mesh for the density of states): 1.7 min on 16 vCPUs (Intel Xeon)."]}}